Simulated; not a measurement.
{"formula": "Ba6Sr2Cu7CoO24", "space_group": "Pmm2", "property": "Bader charges", "method": {"name": "r²SCAN, with Bader's analysis of the density", "program": "our DFT code", "known_error": "In our tests on over 100 crystals, our DFT code's and VASP's mean charges of an element differed by 0.01 e in the median, and by about 0.3 e at most, in perchlorates, where our DFT code's match a calculation with all the electrons."}, "notes": ["Sites are numbered by element in the order of the structure's list, and are given only where an element's atoms differ by 0.05 e or more.", "A Bader charge is not an oxidation state: in a salt it's usually smaller, and in an alloy it also counts how the atoms share the space.", "Our own script averages the atoms' charges, and gives any maximum of the density on a bond between two like atoms of a non-metal or metalloid to those atoms.", "Electrons between the atoms, as in an electride, count as an atom's unless the density has a maximum there.", "The remaining notes are on the crystal's structure and ground state.", "Without a U, r²SCAN can turn an insulating oxide or halide with moments into a metal.", "r²SCAN can give a metal moments that are too large, or that the real one lacks, and can choose the wrong order."], "caution": "The crystal's structure or ground state is in some doubt; see the notes after the results.", "values": {"mean_charges_e": {"Ba": 1.59, "Sr": 1.64, "Cu": 1.38, "Co": 1.74, "O": -1.01}, "charges_of_unlike_sites_e": {"Cu1": 1.38, "Cu2": 1.39, "Cu3": 1.4, "Cu4": 1.37, "Cu5": 1.39, "Cu6": 1.41, "Cu7": 1.36, "Cu8": 1.38, "Cu9": 1.39, "Cu10": 1.35, "Co1": 1.77, "Co2": 1.72, "O1": -1.0, "O2": -1.04, "O3": -1.02, "O4": -0.95, "O5": -1.02, "O6": -1.04, "O7": -0.98, "O8": -1.06, "O9": -1.1, "O10": -1.04, "O11": -1.04, "O12": -0.89, "O13": -0.96, "O14": -1.0, "O15": -1.0, "O16": -1.06, "O17": -0.97, "O18": -1.03, "O19": -1.03, "O20": -0.95, "O21": -1.01, "O22": -1.03}, "mean_basin_volumes_Å3": {"Ba": 20.1, "Sr": 15.2, "Cu": 7.6, "Co": 6.7, "O": 11.6}}, "structure": {"cell": {"a": 7.798, "b": 11.163, "c": 11.242}, "sites": [["Ba", "2e", 0.249, 0, 0], ["Ba", "2f", 0.2534, 0.5, 0.4876], ["Ba", "4i", 0.2478, 0.2515, 0.2467], ["Ba", "4i", 0.2497, 0.2473, 0.7446], ["Sr", "2e", 0.2454, 0, 0.505], ["Sr", "2f", 0.2453, 0.5, 0.001], ["Cu", "1a", 0, 0, 0.2505], ["Cu", "1a", 0, 0, 0.7481], ["Cu", "1b", 0, 0.5, 0.2441], ["Cu", "1b", 0, 0.5, 0.7312], ["Cu", "1c", 0.5, 0, 0.7468], ["Cu", "1d", 0.5, 0.5, 0.2407], ["Cu", "2g", 0, 0.2469, 0.0019], ["Cu", "2g", 0, 0.249, 0.4969], ["Cu", "2h", 0.5, 0.2428, 0.4931], ["Cu", "2h", 0.5, 0.2517, 0.9962], ["Co", "1c", 0.5, 0, 0.2553], ["Co", "1d", 0.5, 0.5, 0.7654], ["O", "2e", 0.2492, 0, 0.2657], ["O", "2e", 0.25, 0, 0.7512], ["O", "2f", 0.2495, 0.5, 0.2316], ["O", "2f", 0.2839, 0.5, 0.7305], ["O", "2g", 0, 0.1177, 0.6247], ["O", "2g", 0, 0.1215, 0.1289], ["O", "2g", 0, 0.1246, 0.3845], ["O", "2g", 0, 0.132, 0.8779], ["O", "2g", 0, 0.3733, 0.6193], ["O", "2g", 0, 0.3783, 0.1092], ["O", "2g", 0, 0.3782, 0.3639], ["O", "2g", 0, 0.4005, 0.8627], ["O", "2h", 0.5, 0.1129, 0.1448], ["O", "2h", 0.5, 0.1161, 0.3779], ["O", "2h", 0.5, 0.1159, 0.6241], ["O", "2h", 0.5, 0.1294, 0.8808], ["O", "2h", 0.5, 0.3597, 0.6047], ["O", "2h", 0.5, 0.3782, 0.108], ["O", "2h", 0.5, 0.3784, 0.3594], ["O", "2h", 0.5, 0.3818, 0.8656], ["O", "4i", 0.25, 0.2408, 0.4939], ["O", "4i", 0.2507, 0.2572, 0.9973]], "relaxed_in": "r²SCAN", "starting_structure": "a calculated one from the Materials Project"}, "ground_state": {"method": "r²SCAN", "program": "our DFT code", "energy_above_hull_meV_per_atom": 169, "magnetic_order": "ferrimagnetic"}, "notes_on_the_results": {"notes": ["The remaining notes are on the crystal's structure and ground state.", "The crystal's relaxation began in space group Amm2 with 40 atoms in the primitive cell, and didn't keep that symmetry.", "Against the structure on which the magnetic orders were first compared, the lowest one's relaxation strains the crystal by up to 1.5% and shifts atoms by up to 0.34 Å."]}, "run_times": {"this_property": ["Our DFT code, r²SCAN single point with Bader charges (80 atoms, 120 k-points, spin-polarised): 77 min on 16 vCPUs (Intel Xeon)."]}}